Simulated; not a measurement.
{"formula": "IrSbSe", "space_group": "P2_1/c", "property": "Mössbauer parameters", "of": {"nucleus": "121Sb"}, "method": {"name": "r²SCAN", "program": "dft", "known_error": "In our tests its isomer shifts missed 16 measured ones by 0.5 mm/s on average, and its quadrupole couplings missed 83 measured ones of various elements, three of them Sb's, by 10% in the median."}, "notes": ["The parameters are for atoms at rest. Velocities are for the γ ray of 37.13 keV. The coupling is eQVzz, for the ground level's tabulated quadrupole moment Q of −543 mb (Stone, IAEA, INDC(NDS)-0833, 2021).", "The isomer shift is against InSb, from the density at the nucleus by a straight line that is fitted to the measured shifts of 16 sites. In our tests that line put InSb itself at +0.47 mm/s, and not at zero. How well it ranks similar crystals hasn't been tested.", "Spin–orbit coupling is left out, which can move the gradients at and beside Ir and Sb. In our tests it moved some heavy elements' by next to nothing, and Bi's in Bi₂Se₃ by over half."], "caution": "The crystal's structure or ground state is in some doubt; see the notes after the results.", "structure": {"cell": {"a": 6.442, "b": 6.227, "c": 6.439, "beta": 104.08}, "sites": [["Ir", "4e", 0.2437, 0.0035, 0.2463], ["Sb", "4e", 0.357, 0.6278, 0.1413], ["Se", "4e", 0.1437, 0.1264, 0.8529]], "relaxed_in": "r²SCAN", "starting_structure": "a calculated one from the Alexandria database"}, "values": {"sites": {"Sb": {"isomer_shift_mm_per_s": 0.59, "quadrupole_coupling_mm_per_s": -16.52, "Vzz_1e21_V_per_m2": 37.7, "asymmetry": 0.1, "Vzz_axis": "towards a neighbouring Se"}}}, "ground_state": {"method": "r²SCAN", "program": "dft", "energy_above_hull_meV_per_atom": 21, "magnetic_order": "none"}, "notes_on_the_results": {"notes": ["By Löwdin's projections, Sb's valence shell holds 1.64 s and 3.12 p electrons, of which the p orbital along the axis of Vzz holds 0.83 electrons, and the two across it 1.15 each on average. These counts move charge from anions to cations, so they compare only between sites with like neighbours, and to about 0.03 electron. In our tests such counts followed large changes of a gradient, but not always those of about 10%. In a few test crystals an s electron was worth about −19 mm/s of shift, and a p electron +1.", "The remaining notes are on the crystal's structure and ground state.", "The crystal lies 21 meV per atom above another structure of this formula, one built by analogy with a form of IrSbS, in space group Pca2_1.", "Another structure of this formula, one from the Materials Project in space group P2_13, lies 19 meV per atom below the crystal.", "In r²SCAN, a gap as narrow as this crystal's is often half the real one, or less."]}, "run_times": {"this_property": ["r²SCAN single point with electric field gradients (12 atoms, 150 k-points): 22 s on 4 vCPUs (AMD EPYC).", "r²SCAN single point (12 atoms, 150 k-points): 34 s on 4 vCPUs (AMD EPYC).", "Together these used 3.7 vCPU-minutes."]}}